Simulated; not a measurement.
{"formula": "Y5ZrZn4", "space_group": "P4/mmm", "property": "plasma frequency and Fermi velocity", "method": {"name": "r²SCAN", "program": "The DFT code and BoltzTraP2 26.3.1", "known_error": "In our tests on 28 metals, its plasma frequencies missed the measured ones by 13% in the median and were mostly too high, most of all in the magnets Fe and FeSn, at 1.7 and 2.6 times the measured."}, "notes": ["BoltzTraP2 interpolated the bands from 6955 irreducible k-points. The sums over the Fermi surface are at 300 K, without spin–orbit coupling. The plasma frequency is Drude's, unscreened. All electrons are taken to have one mean free path λ, which isn't calculated. Correlations that make electrons heavier are left out.", "These are the figures of the magnetic order that is given, and can change much with that order.", "The remaining notes are on the crystal's structure and ground state.", "r²SCAN can give a metal moments that are too large, or that the real one lacks, and can choose the wrong order."], "values": {"plasma_frequency_eV": 2.63, "rms_fermi_velocity_1e5_m_per_s": 2.59, "resistivity_times_mean_free_path_1e-16_ohm_m2": 20.3, "lowest_plasma_frequency_eV": 1.97, "highest_plasma_frequency_eV": 2.9, "resistivity_times_mean_free_path_along_best_axis_1e-16_ohm_m2": 17.5, "resistivity_times_mean_free_path_along_worst_axis_1e-16_ohm_m2": 29.8}, "structure": {"cell": {"a": 3.534, "c": 19.04}, "sites": [["Y", "1a", 0, 0, 0], ["Y", "2g", 0, 0, 0.1887], ["Y", "2g", 0, 0, 0.3799], ["Zr", "1d", 0.5, 0.5, 0.5], ["Zn", "2h", 0.5, 0.5, 0.0945], ["Zn", "2h", 0.5, 0.5, 0.2842]], "relaxed_in": "r²SCAN", "starting_structure": "a calculated one from the Alexandria database"}, "ground_state": {"method": "r²SCAN", "program": "dft", "energy_above_hull_meV_per_atom": 40, "magnetic_order": "antiferromagnetic"}, "notes_on_the_results": {"notes": ["The plasma frequency is 2.90 eV in the ab plane and 1.97 along c, with a root mean square of 2.63. On their own k-mesh, these sums have 0.93 states per eV and atom at the Fermi level.", "The resistivity times λ is 17.5 × 10⁻¹⁶ Ω m² in the ab plane and 29.8 along c, with a harmonic mean of 20.3."]}, "run_times": {"this_property": ["r²SCAN single point with band energies, 28 runs (20 atoms, 200 k-points, spin-polarised): from 27 s (bands at 30 k-points) to 2.7 min (bands at 580 k-points) on 16 vCPUs (AMD EPYC), summing to 56 min.", "BoltzTraP2, band interpolation and Boltzmann transport, 6 runs (20 atoms): from 4 s (30 bands, 132 irreducible k-points) to 60 s (32 bands, 2,436 irreducible k-points) on 4 vCPUs (Intel Xeon), summing to 94 s.", "BoltzTraP2, band interpolation and Boltzmann transport (20 atoms, 32 bands, 6,955 irreducible k-points): 5.2 min on 32 vCPUs (AMD EPYC).", "Together these used 18 vCPU-hours."]}}